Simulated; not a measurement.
{"formula": "InTi3S6", "space_group": "P-3m1", "property": "electric field gradients and quadrupole couplings", "method": {"name": "r²SCAN+rVV10", "program": "dft", "known_error": "In our tests on 74 crystals, 83 quadrupole couplings of various elements lay typically 10% from the measured ones, and within 25% four times in five, though small ones can be far off."}, "notes": ["The gradients are for atoms at rest. Vzz is the tensor's principal value of largest size. A coupling is the size of eQVzz/h, for the isotope's tabulated quadrupole moment Q (Stone, IAEA, INDC(NDS)-0833, 2021). A site's number counts its element's sites in the structure's order.", "Spin–orbit coupling is left out, which can move the gradients at and beside In. In our tests it moved some heavy elements' by next to nothing, and Bi's in Bi₂Se₃ by over half."], "caution": "The crystal's structure or ground state is in some doubt; see the notes after the results.", "structure": {"cell": {"a": 3.404, "c": 19.628}, "sites": [["In", "1a", 0, 0, 0], ["Ti", "1b", 0, 0, 0.5], ["Ti", "2c", 0, 0, 0.2093], ["S", "2d", "1/3", "2/3", 0.1348], ["S", "2d", "1/3", "2/3", 0.4282], ["S", "2d", "1/3", "2/3", 0.7201]], "relaxed_in": "r²SCAN+rVV10", "starting_structure": "a calculated one, made by putting other elements into a structure from the Materials Project or the Crystallography Open Database and relaxing it with the learned potential PET-OMat"}, "values": {"sites": {"In": {"Vzz_1e21_V_per_m2": 11.3, "asymmetry": 0.0, "Vzz_axis": "along c", "isotope": "115In", "quadrupole_coupling_size_MHz": 210, "highest_NQR_line_MHz": 35.0}, "Ti1": {"Vzz_1e21_V_per_m2": -1.8, "asymmetry": 0.0, "isotope": "49Ti", "quadrupole_coupling_size_MHz": 10.7, "highest_NQR_line_MHz": 2.3}, "Ti2": {"Vzz_1e21_V_per_m2": -1.81, "asymmetry": 0.0, "isotope": "49Ti", "quadrupole_coupling_size_MHz": 10.8, "highest_NQR_line_MHz": 2.32}, "S1": {"Vzz_1e21_V_per_m2": 0.41, "asymmetry": 0.0, "isotope": "33S", "quadrupole_coupling_size_MHz": 0.683, "highest_NQR_line_MHz": 0.341}, "S2": {"Vzz_1e21_V_per_m2": -1.05, "asymmetry": 0.0, "isotope": "33S", "quadrupole_coupling_size_MHz": 1.76, "highest_NQR_line_MHz": 0.878}, "S3": {"Vzz_1e21_V_per_m2": -0.45, "asymmetry": 0.0, "isotope": "33S", "quadrupole_coupling_size_MHz": 0.758, "highest_NQR_line_MHz": 0.379}}}, "ground_state": {"method": "r²SCAN+rVV10", "program": "dft", "energy_above_hull_meV_per_atom": 62, "magnetic_order": "none"}, "notes_on_the_results": {"notes": ["By Löwdin's projections, In's p orbital along the axis of Vzz holds 0.32 electrons, and the two across it 0.50 each on average. These counts move charge from anions to cations, so they compare only between sites with like neighbours, and to about 0.03 electron. In our tests an imbalance of under 0.2 electron followed the gradient poorly.", "At Ti1, Ti2, S1, S2 and S3, a coarser mesh of k-points may change the gradient by up to a quarter, or by 0.04 × 10²¹ V/m² where it is small.", "The remaining notes are on the crystal's structure and ground state.", "The crystal's relaxation moved far from the starting structure."]}, "run_times": {"this_property": ["r²SCAN+rVV10 single point with electric field gradients, 2 runs (10 atoms): 10 s (1,444 k-points) and 12 s (2,304 k-points) on 16 vCPUs (AMD EPYC).", "r²SCAN+rVV10 single point (10 atoms, 450 k-points): 54 s on 4 vCPUs (Intel Xeon).", "Together these used 9.5 vCPU-minutes."]}}